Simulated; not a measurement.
{"formula": "VO2", "space_group": "P2_1/c", "property": "band gap", "method": {"name": "HSE06, without phonons or spin–orbit coupling", "program": "dft", "known_error": "In our tests on seven magnetic oxides of Ti or V, HSE06's gap was 0.9 to 2.2 eV wider than the measured one."}, "notes": ["The least direct gap is taken within one spin.", "HSE06's band edges were sought on its k-mesh, at points where the ground state's bands lie at or near their edges, and where its own levels pointed to a narrower gap. So a place that symmetry doesn't fix is usually taken from those bands, and is only rough.", "HSE06 can hold up moments and open a false gap in a compound that is really a metal, as many with one d electron or a mixed valence are.", "Coordinates of k are in the reciprocal axes of the conventional cell.", "The remaining notes are on the crystal's structure and ground state.", "A crystal with this formula and space group has been made, but this one began from another, predicted structure, and needn't have the same arrangement of atoms.", "r²SCAN+U can choose the wrong magnetic order, or give one to a crystal that really has none.", "A U can give moments to a compound with one d electron that really has none, as it does the metal SrVO₃, and VO₂, whose ions really pair."], "caution": "The crystal's structure or ground state is in some doubt; see the notes after the results.", "values": {"band_gap_eV": 1.89, "gap_type": "indirect", "valence_top_at": "zone-boundary point k = (0.5, 0, 0)", "conduction_bottom_at": "near k = (0.5, 0.15, 0)", "least_direct_gap_eV": 1.92, "least_direct_gap_at": "near k = (0.5, 0.07, 0)", "sizes_of_the_largest_moments_within_atomic_spheres_μB": {"V": 0.81}}, "measured": ["Measured on VO2 (monoclinic M): band gap 0.7 eV (approximate, insulating low-temperature phase).", "Measured on VO2 (phase not stated): band gap 0.6 eV (insulating phase).", "Measured on VO2 (phase not stated): optical gap 0.6 eV (semiconducting low-temperature phase, approximate, gradual absorption edge, optical absorption)."], "structure": {"cell": {"a": 5.386, "b": 5.062, "c": 9.061, "beta": 90.24}, "sites": [["V", "4e", 0.0936, 0.1467, 0.1247], ["V", "4e", 0.394, 0.6305, 0.1325], ["O", "4e", 0.1115, 0.0384, 0.7302], ["O", "4e", 0.1457, 0.6876, 0.5033], ["O", "4e", 0.3475, 0.1701, 0.5133], ["O", "4e", 0.389, 0.546, 0.7246]], "relaxed_in": "r²SCAN+U (U = 1 eV on V)", "starting_structure": "a calculated one from the Materials Project"}, "ground_state": {"method": "r²SCAN+U", "program": "dft", "energy_above_hull_meV_per_atom": 25, "band_gap_eV": 0.32, "magnetic_order": "ferromagnetic"}, "notes_on_the_results": {"notes": ["At their nearest, the two edges' k-points lie 0.18 Å⁻¹ apart.", "Both edges belong to the majority spin.", "The remaining notes are on the crystal's structure and ground state.", "The crystal lies 25 meV per atom above another structure of this formula, one from our own calculations in space group P2_1/c too but with its atoms arranged differently.", "Another structure of this formula, a measured one (COD 3000344) in space group P2_1/c too but with its atoms arranged differently, lies 16 meV per atom below the crystal."]}, "run_times": {"this_property": ["HSE06 single point with band energies (24 atoms, 32 k-points, bands at 6 k-points, spin-polarised): 88 s on 16 vCPUs (AMD EPYC)."]}}